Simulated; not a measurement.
{"formula": "MgMnGaO4", "space_group": "P4_122", "property": "electric field gradients and quadrupole couplings", "method": {"name": "r²SCAN+U (U = 1.7 eV on Mn)", "program": "dft", "known_error": "In our tests on 74 crystals, none a known magnet or with a U, 83 quadrupole couplings lay typically 10% from the measured ones, but small ones can be far off, and in four salts with nearly degenerate d orbitals Fe's Mössbauer splittings were mostly 1.6 to 3 times too large."}, "notes": ["The gradients are for atoms at rest. Vzz is the tensor's principal value of largest size. A coupling is the size of eQVzz/h, for the isotope's tabulated quadrupole moment Q (Stone, IAEA, INDC(NDS)-0833, 2021). A site's number counts its element's sites in the structure's order.", "The remaining notes are on the crystal's structure and ground state.", "In our tests on oxides, the gap in r²SCAN with a U missed measured ones by 0.5 eV on average, and was about as often too wide as too narrow.", "r²SCAN+U can choose the wrong magnetic order, or give one to a crystal that really has none."], "caution": "The crystal's structure or ground state is in some doubt; see the notes after the results.", "structure": {"cell": {"a": 5.77, "c": 8.703}, "sites": [["Mg", "4a", 0, 0.2451, 0], ["Mn", "4b", 0.5, 0.2436, 0], ["Ga", "4c", 0.2568, 0.2568, 0.375], ["O", "8d", 0.0077, 0.2583, 0.752], ["O", "8d", 0.2587, 0.4802, 0.0008]], "relaxed_in": "r²SCAN+U (U = 1.7 eV on Mn)", "starting_structure": "a calculated one from the Open Quantum Materials Database"}, "values": {"sites": {"Mg": {"Vzz_1e21_V_per_m2": 1.8, "asymmetry": 0.15, "isotope": "25Mg", "quadrupole_coupling_size_MHz": 8.68, "highest_NQR_line_MHz": 2.59}, "Mn": {"Vzz_1e21_V_per_m2": -4.47, "asymmetry": 0.3, "isotope": "55Mn", "quadrupole_coupling_size_MHz": 35.6, "highest_NQR_line_MHz": 10.5}, "Ga": {"Vzz_1e21_V_per_m2": -0.2, "asymmetry": 0.41, "isotope": "69Ga", "quadrupole_coupling_size_MHz": 0.836, "highest_NQR_line_MHz": 0.429}, "O1": {"Vzz_1e21_V_per_m2": 7.55, "asymmetry": 0.73, "isotope": "17O", "quadrupole_coupling_size_MHz": 4.67, "highest_NQR_line_MHz": 1.29}, "O2": {"Vzz_1e21_V_per_m2": 7.34, "asymmetry": 0.69, "isotope": "17O", "quadrupole_coupling_size_MHz": 4.54, "highest_NQR_line_MHz": 1.27}}}, "ground_state": {"method": "r²SCAN+U", "program": "dft", "energy_above_hull_meV_per_atom": 10, "magnetic_order": "antiferromagnetic"}, "notes_on_the_results": {"notes": ["By Löwdin's projections, Ga's p orbital along the axis of Vzz holds 0.44 electrons, and the two across it 0.43 each on average. These counts move charge from anions to cations, so they compare only between sites with like neighbours, and to about 0.03 electron. In our tests an imbalance of under 0.2 electron followed the gradient poorly.", "The gradients are those of the magnetic state, whose order, uneven filling of the orbitals or slight distortion can give a site a gradient or an asymmetry that the structure's symmetry forbids. Where it makes a site's atoms differ, the largest is given. Vzz runs from −0.20 to +0.18 at Ga. An NQR line leaves out the hyperfine field of that order, which would split it.", "The remaining notes are on the crystal's structure and ground state.", "In rougher runs, whose k-points may differ, another magnetic order has nearly the lowest one's energy, and a gap in r²SCAN+U that is about 0.5 eV narrower.", "The electrons with a U may settle in several states, and this is the lowest that a search found in this cell."]}, "run_times": {"this_property": ["r²SCAN+U single point with electric field gradients (56 atoms, 96 k-points, spin-polarised): 1.8 min on 16 vCPUs (AMD EPYC).", "r²SCAN+U single point (56 atoms, 96 k-points, spin-polarised): 2.5 min on 16 vCPUs (AMD EPYC).", "Together these used 69 vCPU-minutes."]}}